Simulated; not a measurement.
{"formula": "C10H12S4", "space_group": "P-1", "property": "orbital make-up of the electronic states", "method": {"name": "r²SCAN+rVV10, with Löwdin's projections of the states", "program": "our DFT code", "known_error": "In our tests on 61 crystals, our DFT code and VASP agreed within 0.05 eV on a centre and 1 point on a share nine times in ten, but another choice of orbitals often changes a share by 10 to 60% of itself, and typically moves a centre by 0.1 eV, or by 0.3 for an early metal's d and 0.7 for a metal's p."}, "notes": ["Our DFT code projects the states on free atoms' orbitals, made orthogonal by Löwdin's method, and our own script averages over energy, so counts and shares are approximate.", "A shell's centre is the mean energy of the middle 80% of its filled states, over all its element's atoms, and its marks are the means around their 10% and 90% points. Its count includes its share of the bonds, so a formally empty shell has one too.", "Energies are from the valence-band top, and states are counted down to −12 eV, or −17 for C 2p and S 3p. A shell may have gaps between its marks, so its centre is a mean and needn't be a level. Weight in a distant band can pull a mark far out, and the centre too.", "The shares of the highest filled and the lowest empty state are means over any states that are degenerate with them. Those within 0.3 eV can differ, since a flatter band nearby can outweigh that state.", "The rest of the states lies in shells that aren't named, such as most elements' outer s, or in no orbital, as between the atoms."], "caution": "The crystal's structure or ground state is in some doubt; see the notes after the results.", "structure": {"cell": {"a": 5.945, "b": 6.604, "c": 7.619, "alpha": 106.43, "beta": 102.83, "gamma": 97.73}, "sites": [["C", "2i", 0.0064, 0.0695, 0.2575], ["C", "2i", 0.0444, 0.1428, 0.7671], ["C", "2i", 0.1569, 0.7988, 0.8098], ["C", "2i", 0.2726, 0.2984, 0.8735], ["C", "2i", 0.3935, 0.9908, 0.4401], ["H", "2i", 0.1126, 0.749, 0.9255], ["H", "2i", 0.1489, 0.6537, 0.6935], ["H", "2i", 0.2541, 0.4189, 0.9992], ["H", "2i", 0.3385, 0.8901, 0.8604], ["H", "2i", 0.3345, 0.3847, 0.7844], ["H", "2i", 0.4085, 0.2158, 0.9213], ["S", "2i", 0.1862, 0.7462, 0.3299], ["S", "2i", 0.2972, 0.2095, 0.3818]], "relaxed_in": "r²SCAN+rVV10", "starting_structure": "a measured one from the Crystallography Open Database"}, "values": {"filled_shells": {"C 2p": {"electrons_per_atom": 3.2, "centre_eV": null, "lower_mark_eV": null, "upper_mark_eV": -3.4}, "H 1s": {"electrons_per_atom": 0.6, "centre_eV": -6.7, "lower_mark_eV": -8.7, "upper_mark_eV": -4.6}, "S 3p": {"electrons_per_atom": 3.9, "centre_eV": -5.17, "lower_mark_eV": -9.5, "upper_mark_eV": -2.0}}, "shares_within_0.3_eV_of_the_valence_band_top_percent": {"S 3p": 57, "C 2p": 38, "H 1s": 2, "the rest": 2}, "shares_within_0.3_eV_of_the_conduction_band_bottom_percent": {"S 3p": 44, "C 2p": 23, "H 1s": 2, "the rest": 31}, "shares_of_the_highest_filled_state_percent": {"S 3p": 57, "C 2p": 39, "H 1s": 2, "the rest": 2}, "shares_of_the_lowest_empty_state_percent": {"S 3p": 43, "C 2p": 20, "H 1s": 4, "the rest": 33}}, "ground_state": {"method": "r²SCAN+rVV10", "program": "our DFT code", "energy_above_hull_meV_per_atom": 149, "magnetic_order": "none"}, "notes_on_the_results": {"notes": ["Part of C 2p lies far down, among the s bands, which pull its lower mark down to −13.2 eV, and can pull its centre too, which comes out at −7.22 eV, so neither is given as a value.", "The remaining notes are on the crystal's structure and ground state.", "Its volume ends 5% smaller than in the measured structure from which it began. The calculation leaves out thermal and zero-point expansion.", "In our tests on crystals of molecules, so narrow a gap in r²SCAN+rVV10 was typically 25 to 40% narrower than HSE06's, which may itself be too narrow."]}, "run_times": {"this_property": ["Our DFT code, r²SCAN+rVV10 single point with density of states (26 atoms, 80 k-points, 720-point k-mesh for the density of states): 36 s on 16 vCPUs (AMD EPYC)."]}}